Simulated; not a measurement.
{"formula": "AgVO2(IO3)2", "space_group": "Pccn", "property": "a calculation that gave no result", "of": "relaxed structure and ground state", "method": {"name": "optB88-vdW", "program": "VASP 6.6.1", "in_general": "The crystal is relaxed with density functional theory in VASP, a plane-wave PAW code, using optB88-vdW, a nonlocal van der Waals functional, with spin. DFT starts from a learned potential's guess (PET-MAD or PET-OMat) where that lies near the starting structure, and from the starting structure too where the guess goes far. A few collinear magnetic orders are tried wherever a moment survives, and the relaxation keeps the starting symmetry unless such an order lowers it. All this is at 0 K, for perfectly ordered crystals, without zero-point energy, spin–orbit coupling or a Hubbard U. VASP gives the energies, forces and stresses, and our own optimiser moves the atoms and the cell, with the stress corrected for the finite cutoff."}, "notes": ["Its times may leave out other runs that it had begun."], "structure": {"relaxed_in": null, "starting_structure": "a measured one from the Crystallography Open Database", "before_relaxation": {"space_group": "Pccn", "cell": {"a": 10.709, "b": 17.599, "c": 14.286}, "sites": [["Ag", "8e", 0.2408, 0.135, 0.2419], ["Ag", "8e", 0.2472, 0.1305, 0.0127], ["V", "8e", 0.2363, 0.605, 0.2347], ["V", "8e", 0.2375, 0.6113, 0.9906], ["I", "8e", 0.0036, 0.5125, 0.3763], ["I", "8e", 0.014, 0.217, 0.6242], ["I", "8e", 0.0176, 0.7065, 0.6231], ["I", "8e", 0.0403, 0.0181, 0.3755], ["O", "8e", 0.0689, 0.1196, 0.6229], ["O", "8e", 0.0716, 0.1034, 0.1226], ["O", "8e", 0.1015, 0.1341, 0.8796], ["O", "8e", 0.1036, 0.1126, 0.3793], ["O", "8e", 0.107, 0.2466, 0.7253], ["O", "8e", 0.1085, 0.6657, 0.7213], ["O", "8e", 0.1101, 0.2498, 0.0274], ["O", "8e", 0.112, 0.5272, 0.2759], ["O", "8e", 0.1161, 0.5231, 0.4722], ["O", "8e", 0.1189, 0.6729, 0.5283], ["O", "8e", 0.1263, 0.6679, 0.024], ["O", "8e", 0.1288, 0.5194, 0.9771], ["O", "8e", 0.1345, 0.5142, 0.778], ["O", "8e", 0.1404, 0.674, 0.2209], ["O", "8e", 0.242, 0.6294, 0.8755], ["O", "8e", 0.2495, 0.5663, 0.1263]]}}, "notes_on_the_results": {"notes": ["It was stopped before it finished."]}, "run_times": {"this_calculation": ["The learned potential PET-OMat, first guess at the structure, which DFT may not use (192 atoms): 44 s on 4 vCPUs (AMD EPYC).", "VASP, optB88-vdW single point (192 atoms, 2 k-points, spin-polarised, light settings): 3.6 h on 32 vCPUs (AMD EPYC).", "The learned potential PET-OMat, finite-difference Hessian to precondition DFT's relaxation (192 atoms): 1.7 min on 4 vCPUs (AMD EPYC).", "VASP, optB88-vdW relaxation, unfinished (192 atoms, 2 k-points): 5.0 h on 32 vCPUs (AMD EPYC).", "VASP, optB88-vdW single point, unfinished (192 atoms, 2 k-points, spin-polarised, light settings): 10 h on 32 vCPUs (AMD EPYC).", "Together these used 596 vCPU-hours."]}}